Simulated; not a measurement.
{"formula": "Bi2FeTiO6", "space_group": "P1", "property": "Bader charges", "method": {"name": "r²SCAN+U (U = 2.5 eV on Fe and 1.4 eV on Ti), with Bader's analysis of the density", "program": "our DFT code", "known_error": "In our tests on over 100 crystals, our DFT code's and VASP's mean charges of an element differed by 0.01 e in the median, and by about 0.3 e at most, in perchlorates, where our DFT code's match a calculation with all the electrons."}, "notes": ["A Bader charge is not an oxidation state: in a salt it's usually smaller, and in an alloy it also counts how the atoms share the space.", "Our own script averages the atoms' charges, and gives any maximum of the density on a bond between two like atoms of a non-metal or metalloid to those atoms.", "The values leave out spin–orbit coupling.", "The remaining notes are on the crystal's structure and ground state.", "In our tests on oxides, the gap in r²SCAN with a U missed measured ones by 0.5 eV on average, and was about as often too wide as too narrow.", "With spin–orbit coupling a gap in r²SCAN+U is usually too narrow, so it needn't be nearer the real one than the gap without.", "r²SCAN+U can choose the wrong magnetic order, or give one to a crystal that really has none.", "With a U, an order of the d orbitals can distort a crystal far more than it really does."], "caution": "The crystal's structure or ground state is in some doubt; see the notes after the results.", "structure": {"cell": {"a": 5.575, "b": 5.648, "c": 5.658, "alpha": 92.71, "beta": 118.37, "gamma": 118.22}, "sites": [["Bi", "1a", 0, 0, 0], ["Bi", "1a", 0.0176, 0.5134, 0.508], ["Fe", "1a", 0.4565, 0.2314, 0.674], ["Ti", "1a", 0.4457, 0.7281, 0.164], ["O", "1a", 0.3072, 0.3964, 0.8501], ["O", "1a", 0.3477, 0.4745, 0.3561], ["O", "1a", 0.47, 0.0343, 0.3543], ["O", "1a", 0.4699, 0.9193, 0.8536], ["O", "1a", 0.901, 0.8903, 0.3372], ["O", "1a", 0.9512, 0.5729, 0.8694]], "relaxed_in": "r²SCAN+U (U = 2.5 eV on Fe and 1.4 eV on Ti)", "starting_structure": "a calculated one from the Materials Project"}, "values": {"mean_charges_e": {"Bi": 1.95, "Fe": 1.47, "Ti": 2.34, "O": -1.29}, "mean_basin_volumes_Å3": {"Bi": 18.0, "Fe": 9.7, "Ti": 7.0, "O": 12.8}}, "ground_state": {"method": "r²SCAN+U", "program": "our DFT code", "energy_above_hull_meV_per_atom": 39, "magnetic_order": "antiferromagnetic"}, "notes_on_the_results": {"notes": ["The remaining notes are on the crystal's structure and ground state.", "The crystal's relaxation began in space group R3 with 10 atoms in the primitive cell, and didn't keep that symmetry."]}, "run_times": {"this_property": ["Our DFT code, r²SCAN+U single point with Bader charges (20 atoms, 200 k-points, spin-polarised): 2.5 min on 16 vCPUs (AMD EPYC)."]}}